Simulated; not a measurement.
{"material": "amorphous Hf₄₃Ta₃₀Lu₂₇ oxide", "nominal_atomic_percent": {"Hf": 14.26, "Lu": 8.96, "O": 66.83, "Ta": 9.95}, "how_its_cells_were_made": "The learned potential PET-MAD-S 1.6 cooled 6 melts of about 99 atoms (starting temperature 4400 to 4500 K) at 96 to 99 K/ps, with its pressure corrected to DFT's, to 45% of their starting temperature, and then to 300 K in a few ps. VASP, in r²SCAN+rVV10 without spin, then relaxed each glass's atoms and volume at 0 K. Springs kept the hot anions from pairing. So fast a quench leaves more disorder than a real glass has, and the composition may really crystallise or unmix.", "cells": 6, "density": {"method": "The volume that VASP's r²SCAN+rVV10 gave after the learned potential's quench.", "known_error": "It was 4% from the measured density (root mean square) in 45 oxide glasses and dense films.", "g_per_cm3": 8.99}, "thermal_conductivity": {"method": "Calculated by the harmonic theory of Allen and Feldman, in r²SCAN+rVV10 without spin, by our plane-wave PAW DFT code. That relaxed each cell's atoms again at its volume, to 0.003 eV/Å, and found its force constants by perturbation theory, at 500 eV and Γ. They were interpolated to 4×4×4 wavevectors, with the long-ranged forces of the Born charges. A mode's diffusivity sums its couplings to the others by the heat flux, and we gave that sum's delta function a Gaussian's standard deviation of 1 to 1.2 meV, which is four spacings of the lower half of the modes. The modes have Bose–Einstein statistics, and the structure is frozen at every temperature. Anharmonicity, the long free paths of sound waves, any electrons' heat and a film's interfaces are left out.", "known_error": "It usually reads low, and it failed its check on films. For about 55 bulk oxide glasses at room temperature, it gave a median 0.8 of the measured value, and 0.65 to 1.1 for eight in ten. About a quarter of those were measured as diffusivities, which we multiplied by our own heat capacities. For 19 oxide and nitride films the median was 0.8 too, but that range was 0.5 to 1.6, and it predicted the changes between one laboratory's films no better than assuming none. In–Zn and In–Ga–Zn oxides read 0.45 to 0.75, and no oxide of Hf or Zr could be checked. Other temperatures are nearly unchecked, and the cold values can be much lower still, as Si₃N₄'s was at 100 K.", "numerical_tests": "In tests on three to fourteen oxide cells each, other k-points, a higher cutoff or HSE06 moved the value at 300 K by under 2%. Twice the atoms moved Al₂O₃'s by 2%, and SiO₂'s by −1 ± 8%. VASP's force constants, with our own sum, agreed within 3% in two cells.", "cautions": ["Some of these results are doubtful; see the notes after them."], "at_300_k_w_per_m_k": 0.757, "its_standard_error_over_the_cells": 0.02, "by_cell_at_300_k_w_per_m_k": {"1": 0.767, "2": 0.711, "3": 0.706, "4": 0.76, "5": 0.798, "6": 0.799}, "thermal_diffusivity_at_300_k_mm2_per_s": 0.31, "by_temperature_w_per_m_k": {"100 K": 0.383, "150 K": 0.52, "200 K": 0.624, "250 K": 0.701, "300 K": 0.757, "400 K": 0.827, "500 K": 0.867, "600 K": 0.891}, "notes_on_the_results": {"cautions": ["In cell 2, some interpolated modes away from Γ are imaginary, and are left out."]}}, "minimum_thermal_conductivity": {"method": "Cahill and Pohl's formula, for comparison, with the speeds of sound from Voigt's averages of VASP's r²SCAN+rVV10 elastic constants. For those a learned potential proposed how the ions follow a strain.", "known_error": "For about 75 oxides and nitrides, the value at 300 K was a median 1.0 times the measured one, and 0.7 to 1.6 for eight in ten. Such cells' Young's moduli average about a fifth under the measured ones, so the speeds are probably a tenth low.", "longitudinal_and_transverse_speeds_km_per_s": [4.4, 2.33], "at_300_k_w_per_m_k": 0.84, "at_high_temperature_w_per_m_k": 0.92}, "thermodynamics": {"method": "Our harmonic sums over the same r²SCAN+rVV10 modes of our DFT code, at constant volume.", "known_error": "They weren't checked against measurements. They leave out anharmonicity, expansion, the glass transition and the configurational entropy.", "heat_capacity_j_per_g_k": {"100 K": 0.121, "150 K": 0.175, "200 K": 0.217, "250 K": 0.248, "300 K": 0.272, "400 K": 0.302, "500 K": 0.319, "600 K": 0.33}, "vibrational_entropy_at_300_k_j_per_k_and_mole_of_atoms": 21.2, "zero_point_energy_mev_per_atom": 66.8}, "vibrations": {"method": "Our sums over the same harmonic r²SCAN+rVV10 modes and Allen–Feldman diffusivities of our DFT code, with the cells pooled. A participation ratio is 1 where all atoms share a mode's energy equally.", "known_error": "They weren't checked against measurements. In four cells of various glasses, VASP's wavenumbers agreed within about 5 cm⁻¹ (root mean square). So small a cell describes the lowest band poorly, and overstates a localised mode's participation ratio.", "columns": ["per cent of the modes", "their mean diffusivity in mm²/s", "per cent of the conductivity at 300 K", "their mean participation ratio at Γ", "per cent of the infrared intensity at Γ, by the Born charges of every cell"], "by_wavenumber_per_cm": {"0 to 50": [2.5, 0.67, 6.9, 0.2, 0.2], "50 to 100": [9.5, 0.409, 16.3, 0.24, 0.8], "100 to 150": [10.4, 0.354, 15.1, 0.27, 1.7], "150 to 200": [9.3, 0.286, 10.7, 0.33, 3.2], "200 to 250": [8.0, 0.226, 7.0, 0.35, 6.1], "250 to 300": [6.7, 0.257, 6.4, 0.32, 10.1], "300 to 350": [6.7, 0.287, 6.7, 0.33, 13.9], "350 to 400": [6.5, 0.296, 6.3, 0.32, 10.9], "400 to 450": [6.6, 0.277, 5.6, 0.31, 10.1], "450 to 500": [6.4, 0.274, 4.9, 0.28, 9.3], "500 to 550": [5.6, 0.265, 3.8, 0.25, 7.7], "550 to 600": [4.7, 0.277, 3.1, 0.25, 6.1], "600 to 650": [4.5, 0.285, 2.7, 0.24, 6.5], "650 to 700": [3.4, 0.283, 1.8, 0.23, 4.6], "700 to 750": [2.8, 0.285, 1.3, 0.22, 2.4], "750 to 800": [2.3, 0.247, 0.9, 0.19, 2.6], "800 to 850": [2.0, 0.153, 0.4, 0.12, 1.7], "850 to 900": [1.5, 0.067, 0.1, 0.07, 1.3], "900 to 950": [0.5, 0.042, 0.0, 0.04, 0.6], "950 to 1000": [0.1, 0.038, 0.0, 0.04, 0.0]}}, "dielectric_response": {"method": "Perturbation theory in r²SCAN+rVV10 by our DFT code, on a shifted 2×2×2 mesh, with the ions' part from the harmonic modes at Γ. One soft mode can dominate that part in a cell, so these are medians over every cell.", "known_error": "These weren't themselves checked against measurements. In 356 oxide cells both constants were a median 2% above those of a method in VASP, whose static constant erred by about 25% against measured oxides. That one was 1.6 to 1.8 times too high for five of nine films with much La or Zr, and only 0.4 to 0.6 of the four highest measured constants, those of Nb₂O₅, SrTa₂O₆, LaLuO₃ and a bismuth borate.", "electronic_dielectric_constant": 4.28, "static_dielectric_constant": 20.4, "mean_born_charges_e": {"Hf": 5.04, "Lu": 3.87, "O": -2.46, "Ta": 5.73}}, "run_times": ["r²SCAN+rVV10 relaxation, perturbation theory with a field and Allen–Feldman sums in our DFT code, 6 runs (96 to 102 atoms): 713 to 825 s each on 16 vCPUs (AMD EPYC)."]}